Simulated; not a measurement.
{"formula": "NiCu6Zn5", "space_group": "Immm", "property": "relaxed structure and formation energy", "method": {"name": "r²SCAN", "program": "dft", "known_error": "On alloys and other crystals with few anions or none in our tests, it missed measured formation enthalpies by 0.05 eV per atom and volumes by 1.5% on average. Its competing phases and elements may have used any of our builds. Put on one zero, their energies agreed within 0.13 meV per atom in nine of ten, but about one magnetic run in fifty ended in another state."}, "notes": ["A learned potential took the relaxation's first steps, and DFT finished it. No distortion of lower symmetry was looked for, except any that an order of spins or orbitals brings, so the crystal may be unstable against one.", "The hull is built from a list of measured and predicted phases of these elements, in the same method. Most of those were relaxed by a learned potential and then loosely by DFT, which in a few left the potential's cell as it was.", "In our tests the cohesive energies of 22 transition metals missed by 0.4 eV per atom on average, and a compound carries its elements' errors in proportion.", "The states at the Fermi level are averaged over about 0.1 eV.", "A label such as Cu1 counts that element's sites, in the structure's order.", "The formation energy is relative to ferromagnetic fcc Ni, fcc Cu and hcp Zn.", "Our list of phases has no other structure of this formula, so none was compared."], "values": {"formation_energy_eV_per_atom": -0.093, "energy_above_hull_meV_per_atom": 29, "cohesive_energy_eV_per_atom": 3.04, "band_gap_eV": 0.0, "states_at_fermi_level_per_eV_per_atom": 0.29, "unenhanced_sommerfeld_coefficient_mJ_per_K2_per_mol_of_atoms": 0.68, "density_g_per_cm3": 8.73, "volume_Å3_per_atom": 12.16, "magnetic_order": "none", "dimensions_of_bonding": 3, "is_polar": false, "nearest_neighbours_Å": {"Cu–Zn": 2.52, "Ni–Zn": 2.54}, "neighbours": {"Ni": "4 Zn at 2.54 Å and 8 Cu (4 at 2.56 and 4 at 2.57 Å) [cuboctahedron]", "Cu1": "6 Zn (2 at 2.52, 2 at 2.55 and 2 at 2.61 Å), 2 Ni at 2.57 Å and 4 Cu at 2.59 Å [cuboctahedron]", "Cu2": "7 Zn (6 at 2.56 and 1 at 2.67 Å), 1 Ni at 2.56 Å and 4 Cu (2 at 2.59 and 2 at 2.64 Å) [cuboctahedron]", "Zn1": "8 Cu (4 at 2.55 and 4 at 2.56 Å) and 4 Zn at 2.64 Å [cuboctahedron]", "Zn2": "8 Cu (6 at 2.56 and 2 at 2.61 Å) and 4 Zn at 2.64 Å [cuboctahedron]", "Zn3": "8 Cu (2 at 2.52, 4 at 2.56 and 2 at 2.67 Å), 2 Ni at 2.54 Å and 2 Zn at 2.64 Å [cuboctahedron]"}, "shortest_distances_of_other_pairs_Å": {"Ni–Ni": 3.66}, "lowest_mixture_of_other_formulas": [{"formula": "Cu3Zn", "space_group": "Pm-3m", "share_of_atoms": 0.491, "formation_energy_eV_per_atom": -0.076, "structure_is_by_analogy": true}, {"formula": "Cu5Zn8", "space_group": "I-43m", "share_of_atoms": 0.342, "formation_energy_eV_per_atom": -0.126, "structure_is_from": "the Materials Project"}, {"formula": "NiZn", "space_group": "P4/mmm", "share_of_atoms": 0.167, "formation_energy_eV_per_atom": -0.254, "structure_is_from": "the Materials Project"}], "energy_above_that_mixture_meV_per_atom": 29}, "structure": {"cell": {"a": 3.661, "b": 7.172, "c": 11.111}, "sites": [["Ni", "2a", 0, 0, 0], ["Cu", "4h", 0, 0.2484, 0.5], ["Cu", "8l", 0, 0.25, 0.1644], ["Zn", "2d", 0.5, 0, 0.5], ["Zn", "4i", 0, 0, 0.3286], ["Zn", "4j", 0.5, 0, 0.1579]], "relaxed_in": "r²SCAN", "before_relaxation": {"source": "a calculated one from the Alexandria database", "space_group": "Immm", "cell": {"a": 3.655, "b": 7.375, "c": 11.334}, "sites": [["Ni", "2a", 0, 0, 0], ["Cu", "4h", 0, 0.2498, 0.5], ["Cu", "8l", 0, 0.25, 0.1646], ["Zn", "2d", 0.5, 0, 0.5], ["Zn", "4i", 0, 0, 0.3287], ["Zn", "4j", 0.5, 0, 0.1575]]}}, "notes_on_the_results": {"notes": ["No lower state came from starting with parallel or opposed spins."]}, "run_times": {"relaxation_and_ground_state": ["The learned potential PET-OMat, first guess at the structure, which DFT may not use (12 atoms): 9 s on 4 vCPUs (Intel Xeon).", "r²SCAN single point, 7 runs (12 atoms): from 8 s (72 k-points, spin-polarised) to 14 s (288 k-points, spin-polarised, light settings) on 4 vCPUs (AMD EPYC), summing to 73 s.", "r²SCAN single point, 5 runs: from 16 s (12 atoms, 675 k-points) to 38 s (24 atoms, 144 k-points, spin-polarised, light settings) on 16 vCPUs, summing to 2.2 min.", "r²SCAN relaxation, 2 runs (12 atoms, 6 steps): 9 s (288 k-points) and 27 s (675 k-points) on 16 vCPUs.", "r²SCAN single point with band energies (12 atoms, 324 k-points, bands at 263 k-points): 10 s on 16 vCPUs (AMD EPYC).", "Together these used 54 vCPU-minutes."]}}